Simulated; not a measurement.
{"formula": "KTlSc2S4", "space_group": "P-6m2", "property": "spin–orbit splittings at the band edges", "method": {"name": "r²SCAN with spin–orbit coupling", "program": "dft", "known_error": "In our tests on 11 semiconductors with no atom heavier than tellurium, r²SCAN's split-off energies were typically 5% under the measured ones (in Carrier and Wei, arXiv:cond-mat/0403409), while its gaps are usually too narrow, and its spin splittings have had only one test against measurement (Sakano et al., arXiv:1205.3005)."}, "notes": ["The bands, and so the gap, were made self-consistent with spin–orbit coupling, with no atom moved.", "Coordinates of k are in the reciprocal axes of the conventional cell.", "The remaining notes are on the crystal's structure and ground state.", "The gap in r²SCAN is typically 20 to 30% too narrow, by our tests.", "With spin–orbit coupling a gap in r²SCAN is usually too narrow, so it needn't be nearer the real one than the gap without."], "structure": {"cell": {"a": 3.804, "c": 14.75}, "sites": [["K", "1a", 0, 0, 0], ["Tl", "1d", "1/3", "2/3", 0.5], ["Sc", "2i", "2/3", "1/3", 0.2473], ["S", "2g", 0, 0, 0.3426], ["S", "2h", "1/3", "2/3", 0.1517]], "relaxed_in": "r²SCAN", "starting_structure": "a calculated one from the Open Quantum Materials Database"}, "values": {"r²SCAN_gap_without_the_coupling_eV": 1.74, "r²SCAN_gap_with_the_coupling_eV": 1.58, "valence_top_at": "near k = (0.03, 0, 0.5)", "conduction_bottom_at": "near k = (0.33, 0.33, 0.33)", "valence_spin_splitting_meV": 0, "conduction_spin_splitting_meV": 630}, "ground_state": {"method": "r²SCAN", "program": "dft", "energy_above_hull_meV_per_atom": 2, "magnetic_order": "none"}, "notes_on_the_results": {"notes": ["Without the coupling, the conduction edge at M has three levels within 289 meV. With it, the second pair of levels there lies 303 meV higher than the first, and the third 345 meV higher. The closest fit to one threefold level has a split-off energy of 132 meV. That doesn't count as a value, since the fit misses one of the levels by 28 meV.", "Without the coupling, the valence edge isn't a threefold level that lies clear of the other bands, so it gets no split-off energy.", "Spins at the valence edge: the band's two branches lie within 1 meV of each other. The edge lies 0.053 Å⁻¹ from A, where time reversal makes them meet, and 2.0 meV higher than the band there. That is more than the splitting, so the edge has been moved by something else, and no linear coefficient describes it.", "Spins at the conduction edge: the band's two branches lie 633 meV apart, with their spins along [0 0 1]. The edge is a valley away from the k-points at which time reversal makes them meet, so it has no linear coefficient. Of such points the band comes nearest to the edge at M, 69 meV higher, near which its branches part by 2αk, with α of 0.27 eV Å along [0 1 0], 0.19 along [0 0 1], and next to nothing at right angles to both."]}, "run_times": {"this_property": ["r²SCAN+SOC single point with band energies (8 atoms, 72 k-points, with a search for the band edges over many further k-points): 8 s on 16 vCPUs (AMD EPYC)."]}}